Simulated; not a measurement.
{"formula": "NaPu(HF2)2F2", "space_group": "P2_1/c", "property": "magnetic ground state among collinear orders", "method": {"name": "r²SCAN+U (U = 1 eV on Pu)", "program": "dft", "known_error": "Our tests don't give its error for the magnetic order of a compound of Np or Pu, and it can choose the wrong order, or give one to a crystal that really has none."}, "notes": ["The moments are spins alone, and a site's is that within a sphere whose radius is about 0.4 of its atom's shortest bond.", "The values with spin–orbit coupling rest on a further run, with no atom moved and the spins started along c. All the others leave it out. A small change in an actinide's spin doesn't show that the coupling matters little.", "The moments on plutonium are the spins alone, without the orbital moment, which opposes the spin and is usually as large or larger. The real moments on plutonium, and their order, may be quite different, or they may vanish. With five 5f electrons plutonium's real moment is about 1 μB at most, and with six it is zero, so a larger spin here doesn't mean a larger real moment.", "With spin–orbit coupling a gap in r²SCAN+U is usually too narrow, so it needn't be nearer the real one than the gap without."], "caution": "Some of these results are doubtful; see the notes after them.", "values": {"magnetic_order": "antiferromagnetic", "kind_of_order_is_decided_in_this_method": true, "net_moment_μB_per_formula_unit": 0.0, "site_moments_μB": {"Pu": [4.44, -4.44]}, "with_spin_orbit": {"sizes_of_spin_moments_μB": {"Pu": 4.29}}, "without_it_on_the_same_k_points": {"sizes_of_spin_moments_μB": {"Pu": 4.44}}, "list_of_orders": [{"order": "the ground state's order (spins opposed in all of the Pu–Pu pairs at 3.98 Å, all at 6.02 Å and none at 6.83 Å)", "energy_meV_per_magnetic_atom": -0.9}, {"order": "spins opposed in all of the Pu–Pu pairs at 3.98 Å, none at 6.02 Å and none at 6.83 Å", "energy_meV_per_magnetic_atom": -0.9}, {"order": "spins opposed in all of the Pu–Pu pairs at 3.98 Å, half at 6.02 Å and none at 6.83 Å", "energy_meV_per_magnetic_atom": -0.6}, {"order": "spins opposed in all of the Pu–Pu pairs at 3.98 Å, half at 6.02 Å and all at 6.83 Å", "energy_meV_per_magnetic_atom": -0.4}, {"order": "parallel spins", "energy_meV_per_magnetic_atom": 0}]}, "structure": {"cell": {"a": 3.982, "b": 6.835, "c": 9.907, "beta": 107.78}, "sites": [["Na", "2a", 0, 0, 0], ["Pu", "2d", 0.5, 0, 0.5], ["H", "4e", 0.477, 0.0982, 0.8159], ["F", "4e", 0.0256, 0.1743, 0.5538], ["F", "4e", 0.378, 0.5162, 0.7502], ["F", "4e", 0.3792, 0.1652, 0.9004]], "relaxed_in": "r²SCAN+U (U = 1 eV on Pu)", "starting_structure": "a calculated one from the Alexandria database"}, "ground_state": {"method": "r²SCAN+U", "program": "dft", "energy_above_hull_meV_per_atom": 71}, "notes_on_the_results": {"notes": ["By their coarse meshes of k-points, the list's energies can be several meV off.", "The lowest orders that were compared lie within 1 meV per magnetic atom of each other, so in this method the crystal would order only below about 10 K, if at all, unless other pairs of spins couple more strongly.", "Spins are opposed in all of the Pu–Pu pairs at 3.98 Å. The spins form alternating (1 0 −2) layers, 3.5 Å apart.", "This is the lowest state found from eight collinear starts. The list's distances and energies, per Pu, are from rougher runs with fewer k-points, on the structure relaxed from parallel spins. With the full k-points, and relaxed only where that promised a gain, this state lies 0.6 meV per Pu below parallel spins. Relaxing this order promised next to no gain, so its structure is the one to which the parallel start relaxed. The list leaves out further states, from −0.2 up.", "The electrons with a U may settle in several states, and this is the lowest that a search found in this cell.", "The ground state's band edges weren't searched for again with spin–orbit coupling, so its gap with that may be too wide."]}}